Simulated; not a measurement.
{"reaction": "AlH2(NEt2) → AlH + HNEt2", "what": "Reductive elimination of H–NEt2 from (diethylamido)dihydridoaluminium, in the gas", "ligands": {"NEt2": "diethylamido"}, "about": "Each species is calculated as one uncharged molecule in vacuum, in its lowest form found, whatever its form in a real solid, liquid or vapour. Molecules are chosen to fill series, and some have never been made.", "series": ["Reductive elimination of H–NEt2 from MH2(NEt2), in the gas", "Reductive elimination of H–X from AlH2X, in the gas"], "method": {"program": "The DFT code, in Gaussian basis sets, with all electrons and scalar relativity (X2C).", "structures": "Shapes, conformers and spins were searched with the learned potential OrbMol-v2. The lowest few of each spin were then relaxed in PBE0-D3(BJ), which also gave the harmonic vibrations. That used x2c-TZVPPall on C and H, and the energies' basis on other atoms.", "energies": "Single points on those structures, each with a search for lower electronic states, in x2c-TZVPPall (quadruple zeta from K on) with added diffuse functions, and with no counterpoise correction. Open shells are unrestricted, and so is a singlet where that lowers it. Each species has the spin that is lowest in ωB97M-V, which is the main method. ωB97M(2) is a double hybrid.", "CCSD(T)": "On restricted Hartree–Fock orbitals, in x2c-TZVPPall, plus MP2's change on going to x2c-QZVPPall with added diffuse functions. Hf to Hg instead have cc-pwCVTZ-PP and cc-pwCVQZ-PP, with core potentials. The valence is correlated, with any shells just under it, and the rest is frozen. It isn't extrapolated to a complete basis.", "thermal_terms": "An ideal gas at 1 bar, of rigid rotors with PBE0-D3(BJ)'s unscaled harmonic vibrations. The entropy of modes under about 100 cm⁻¹ is damped by Grimme's formula. Only one conformer counts, so entropies and free energies of floppy molecules are rough. All the methods share these terms, and the spin–orbit shift.", "charges_and_bond_orders": "Intrinsic charges and spin populations come from the DFT code's own form of intrinsic atomic orbitals, and bond orders are Wiberg–Mayer indices in similar orbitals.", "spin_orbit_coupling": "Only degenerate radicals' first-order lowering is counted, from their PBE0 orbitals, or for a free atom from the DFT code's built-in PBE atom."}, "check_against_measurements": "This reaction counts as unchecked, as the check had too few cases like it. On 16 measured enthalpies of reductive elimination (of H2, CH4, SiH4 or a halogen, mostly from groups 13 and 14), ωB97M-V is off by a mean of 11 kJ/mol (3.7%), and passes the marks that were set beforehand.", "check_of_the_search": "Of 139 random reactions that were searched again, with 2.5 times the effort and other random starts, 0 of 263 species and 2 of 32 saddles came out over 4 kJ/mol lower. The largest fall in a barrier was 41 kJ/mol (13%). The reaction enthalpies moved by a mean of 0.1 kJ/mol (0.04%). That leaves out 1 whose repeat hadn't ended.", "doubts": ["Some of these results are doubtful; see the notes after them."], "products_less_reactants": {"enthalpy_at_298_K_kJ_per_mol": {"ωB97M-V": 201.7, "PBE0-D3(BJ)": 207.0, "r²SCAN-D4": 227.5, "ωB97M(2)": 204.8, "CCSD(T)": 205.5}, "agreement": "The 5 values agree on its sign. They span 26 kJ/mol, or 13% of ωB97M-V's.", "its_parts_kJ_per_mol": {"ωB97M-V electronic energy": 197.6, "spin–orbit shift": 0.0, "PBE0-D3(BJ) zero-point energy": 0.7, "heating to 298 K": 3.3}, "PBE0-D3(BJ)_entropy_at_298_K_J_per_mol_K": 146, "ωB97M-V_Gibbs_energy_at_1_bar_kJ_per_mol": {"298 K": 158, "500 K": 128, "700 K": 100}, "D3(BJ)_dispersion's_part_of_PBE0's_value_kJ_per_mol": 10.0}, "barrier": {"path": "One step, in the reactant's spin, in which a hydrogen moves from the centre to the ligand, which leaves. No other mechanism was searched, and one may be faster.", "search": "It's the lowest found in 32 tries with the learned potential OrbMol-v2, refined in PBE0-D3(BJ). Only the potential's own saddle, which lies close by, was followed downhill to both sides.", "check_against_measurements": "This reaction counts as unchecked, as the check had too few cases like it. A check on 9 measured activation energies (of β-hydride elimination from alkyls of B, Al and Ga, and of the decay of SiH4, Si2H6 and GeH4) missed its marks, as only 5 gave a saddle in PBE0. With ωB97M-V added for such saddles, 9 of the same cases give one, and ωB97M-V is off by a mean of 10 kJ/mol (6.3%), and most on Si2H6, whose saddle lies under its products. Its changes between like molecules are 83% off, and too few are clear for a verdict.", "from_the_separate_reactants_to_the_saddle_without_tunnelling": {"enthalpy_at_298_K_kJ_per_mol": {"ωB97M-V": 284.5, "PBE0-D3(BJ)": 264.3, "r²SCAN-D4": 258.2, "ωB97M(2)": 284.7, "CCSD(T)": 272.1}, "agreement": "The 5 values agree on its sign. They span 26 kJ/mol, or 9% of ωB97M-V's.", "its_parts_kJ_per_mol": {"ωB97M-V electronic energy": 291.4, "spin–orbit shift": 0.0, "PBE0-D3(BJ) zero-point energy": -6.6, "heating to 298 K": -0.4}, "PBE0-D3(BJ)_entropy_at_298_K_J_per_mol_K": 5, "ωB97M-V_Gibbs_energy_at_1_bar_kJ_per_mol": {"298 K": 283, "500 K": 282, "700 K": 282}, "D3(BJ)_dispersion's_part_of_PBE0's_value_kJ_per_mol": -0.7}, "saddle_in_PBE0-D3(BJ)": {"imaginary_wavenumber_cm⁻¹": 1410, "breaking": [{"bond": "Al–H", "length_Å": 1.693, "order": 0.59}, {"bond": "Al–N", "length_Å": 1.912, "order": 0.82}], "forming": [{"bond": "N–H", "length_Å": 1.491, "order": 0.35}], "moving_hydrogen's_intrinsic_charge_e": 0.03, "centre's_intrinsic_charge_e": 0.34, "atoms_Å": "Al 0.000 0.000 0.000; H -0.358 0.462 -1.509; H -0.601 -1.434 0.669; C -3.286 -2.085 -0.242; C -2.924 -0.623 -0.045; N -1.708 -0.437 0.741; C -1.914 -0.471 2.184; C -2.462 0.835 2.727; H -2.506 -2.599 -0.805; H -3.408 -2.598 0.714; H -4.223 -2.176 -0.793; H -2.769 -0.146 -1.015; H -3.753 -0.102 0.447; H -2.579 -1.300 2.453; H -0.940 -0.674 2.643; H -3.414 1.103 2.266; H -1.757 1.649 2.545; H -2.625 0.756 3.804"}}, "rates": {"method": "Transition-state theory for this one path, with no tunnelling or recrossing. It's capped where the step or its reverse would outrun the collisions of hard spheres 5 Å across. It's the forward rate alone, in the high-pressure limit, so a small molecule at a reactor's pressure can be far slower, and a surface far faster. The rates aren't checked against measurements, and an error of 10 kJ/mol changes one 8-fold at 300 °C. The methods share their entropies, whose error can be tenfold too, and isn't in the spread.", "200 °C": {"log10_of_the_rate_per_s": {"ωB97M-V": -18.2, "PBE0-D3(BJ)": -16.0, "r²SCAN-D4": -15.3, "ωB97M(2)": -18.2, "CCSD(T)": -16.8}, "spread_across_methods_in_powers_of_ten": 2.9, "in_ωB97M-V": {"set_by": "the saddle", "ΔH_kJ_per_mol": 284, "log10_of_the_prefactor_of_exp(−ΔH/RT)_per_s": 13.1}}, "300 °C": {"log10_of_the_rate_per_s": {"ωB97M-V": -12.6, "PBE0-D3(BJ)": -10.8, "r²SCAN-D4": -10.3, "ωB97M(2)": -12.7, "CCSD(T)": -11.5}, "spread_across_methods_in_powers_of_ten": 2.4, "in_ωB97M-V": {"set_by": "the saddle", "ΔH_kJ_per_mol": 283, "log10_of_the_prefactor_of_exp(−ΔH/RT)_per_s": 13.2}}, "400 °C": {"log10_of_the_rate_per_s": {"ωB97M-V": -8.7, "PBE0-D3(BJ)": -7.2, "r²SCAN-D4": -6.7, "ωB97M(2)": -8.8, "CCSD(T)": -7.8}, "spread_across_methods_in_powers_of_ten": 2.1, "in_ωB97M-V": {"set_by": "the saddle", "ΔH_kJ_per_mol": 283, "log10_of_the_prefactor_of_exp(−ΔH/RT)_per_s": 13.2}}}, "species": [{"species": "AlH2(NEt2)", "name": "(diethylamido)dihydridoaluminium", "formula": "C4H12AlN", "spin": "singlet", "starts_relaxed": {"by the learned potential": 32, "by DFT, until clearly higher": 3}, "in_PBE0-D3(BJ)": {"bonds_to_the_centre": [{"ligand": "H", "count": 2, "distances_Å": {"Al–H": 1.584}, "bond_order": 0.92, "relaxed_force_constant_N_per_m": 211, "ligand's_intrinsic_charge_e": -0.23}, {"ligand": "NEt2", "count": 1, "distances_Å": {"Al–N": 1.772}, "bond_order": 0.99, "relaxed_force_constant_N_per_m": 388, "ligand's_intrinsic_charge_e": -0.34}], "angles_degrees": {"H–Al–H": [125], "H–Al–N": [117, 118]}, "centre's_charge_e": {"intrinsic": 0.8, "Bader": 2.27}, "dipole_moment_D": 1.15, "highest_filled_level_eV": -6.45, "orbital_gap_eV": 5.61, "zero_point_energy_kJ_per_mol": 401.5, "entropy_at_298_K_J_per_mol_K": 375, "strongest_harmonic_infrared_bands_[cm⁻¹,km/mol]": [[585, 171], [767, 252], [1222, 112], [1924, 348], [3125, 120]], "atoms_Å": "Al 0.000 0.000 0.000; H -0.069 -0.146 -1.575; H 1.185 0.682 0.798; C -2.683 -2.750 0.702; C -2.493 -1.293 0.313; N -1.354 -0.649 0.941; C -1.395 -0.570 2.390; C -2.559 0.238 2.942; H -1.782 -3.329 0.489; H -2.912 -2.862 1.764; H -3.513 -3.186 0.142; H -2.356 -1.230 -0.771; H -3.417 -0.741 0.529; H -1.417 -1.576 2.831; H -0.458 -0.118 2.727; H -3.521 -0.221 2.708; H -2.558 1.249 2.529; H -2.486 0.311 4.029"}}, {"species": "AlH", "name": "aluminium monohydride", "formula": "HAl", "spin": "singlet", "spins_tried": ["singlet", "triplet"], "starts_relaxed": {"by the learned potential": 14, "by DFT, until clearly higher": 2}, "in_PBE0-D3(BJ)": {"bonds_to_the_centre": [{"ligand": "H", "count": 1, "distances_Å": {"Al–H": 1.665}, "bond_order": 0.94, "relaxed_force_constant_N_per_m": 153, "ligand's_intrinsic_charge_e": -0.26}], "centre's_charge_e": {"intrinsic": 0.26, "Bader": 0.78}, "dipole_moment_D": 0.12, "highest_filled_level_eV": -5.83, "orbital_gap_eV": 4.01, "zero_point_energy_kJ_per_mol": 9.8, "entropy_at_298_K_J_per_mol_K": 188, "strongest_harmonic_infrared_bands_[cm⁻¹,km/mol]": [[1635, 704]], "atoms_Å": "Al 0.000 0.000 0.000; H -1.273 0.524 0.938"}}, {"species": "HNEt2", "name": "diethylamine", "formula": "C4H11N", "smiles": "CCNCC", "spin": "singlet"}], "notes_on_the_results": {"doubts": ["The DFT code warned of the saddle in ωB97M-V (changed spin), so that method's value is less sure.", "The DFT code warned of the saddle in ωB97M(2) (changed spin), so that method's value is less sure.", "The DFT code warned of the saddle in r²SCAN-D4 (changed spin, unstable start), so that method's value is less sure."]}, "run_times": ["search over shapes, conformers and spins, with the learned potential OrbMol-v2, 3 runs (2 to 18 atoms): 13 to 100 s each on 4 vCPUs (AMD EPYC, Intel Xeon).", "PBE0-D3(BJ) relaxations and vibrations, in the DFT code (18 atoms): 124 s on 8 vCPUs (AMD EPYC).", "single points in four functionals, with PBE0's charges and bond orders, in the DFT code, 2 runs (18 atoms): 71 to 146 s each on 8 vCPUs (AMD EPYC).", "PBE0-D3(BJ) relaxations and vibrations, in the DFT code, 2 runs (2 to 16 atoms): 14 to 40 s each on 4 vCPUs (AMD EPYC).", "single points in four functionals, with PBE0's charges and bond orders, in the DFT code, 2 runs (2 to 16 atoms): 17 to 66 s each on 4 vCPUs (AMD EPYC).", "CCSD(T) in a triple-zeta basis, and MP2 in a quadruple-zeta one, in the DFT code, 3 runs (16 to 18 atoms): 30 to 189 s each on 16 vCPUs (AMD EPYC).", "CCSD(T) in a triple-zeta basis, and MP2 in a quadruple-zeta one, in the DFT code (2 atoms): 6 s on 4 vCPUs (AMD EPYC).", "search for the saddle point, with the learned potential OrbMol-v2 (18 atoms): 265 s on 4 vCPUs (Intel Xeon).", "PBE0-D3(BJ) saddle search and vibrations, in the DFT code (18 atoms): 190 s on 8 vCPUs (AMD EPYC)."]}